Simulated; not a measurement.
{"material": "Hf0.25Zr0.75O2 with uncompensated vacancies on 4.69% of the O sites, stress-free", "series": ["Hf0.25Zr0.75O2 with n uncompensated anion vacancies, in a cell of 32 formula units, stress-free: the number n changes", "Fluorite oxides with 3 uncompensated anion vacancies, in a cell of 32 formula units, stress-free: the host changes"], "method": "Plane-wave PAW DFT in our DFT code, with static nuclei, in a neutral periodic cell of 32 formula units, Zr24Hf8O61. Structures were searched with the learned potential PET-MAD, which also proposed the steps, and relaxed on r²SCAN+rVV10's forces at the k-point (¼, ¼, ¼). Values in r²SCAN, PBEsol and LDA are each relaxed again in that functional, on its own lattice, and HSE06's are single points on the r²SCAN+rVV10 structures. Energies, gaps and charges are taken on four k-points that include Γ, after a search for lower electronic states, which also tries spin in the main method, and in the others if the gap is narrow. A gap is between the last filled and the first empty level there, a defect's included. The smooth cutoff is centred at 570 eV, or 510 eV in HSE06. The cell's edges are free and its angles held. The polar phase's long axis is a, its polar and spacer layers alternate along b, and its polar axis is c. Space groups are those of the pure oxides. The starting state was tested for a plateau by relaxing its atoms further, towards 0.001 eV/Å, and then its cell if they moved, and any fall of over 0.5 meV per formula unit was kept. The reversed states and any minimum on a route weren't tested so. The cations are in one fixed quasi-random arrangement. Coordinations are Hoppe's effective ones, with their weighted bond lengths. The dopants' and vacancies' sites aren't searched again in the reversed state, so it can differ in energy. Uniform reversal is a climbing elastic band on which the rows of anions along c are held in step, as is the ions' net shift along a and b. The atoms are otherwise free. A barrier is its top over the starting state. That top wasn't tested for a second unstable direction, so a lower way may lie beside it. The polarisation is half the charge that a reversal moves along c, by Berry phases. Those phases, and the images' and the reversed state's energies, are at (¼, ¼, ¼). The steepest slope is the field along c at which the band's own path would run downhill throughout. Nothing is relaxed in a field, so it only estimates the intrinsic coercive field. Real films switch by nuclei and moving walls, at lower fields. The free path holds no atoms, and its barrier depends on the cell's size. It was searched with PET-MAD, on which its way between the saddles rests. The other methods have only the saddle that is highest in the main one. PET-MAD would relax an uncompensated vacancy as a charged one, so it searched with those filled, and DFT refined the summits with them empty. So a path that begins at such a vacancy wasn't looked for.", "known_errors": ["The checks against measurements give mean differences, for r²SCAN+rVV10 unless another method is named. Our marks were set beforehand. A value's is in brackets, and changes between compositions or stresses have to be within 50% of their size, with 80% going the right way.", "The polarisation by the tetragonal route, against spontaneous ones inferred from Y-doped HfO2 films: 12% off on 3 values (mark 20%). This met our marks.", "That polarisation, against √3 times the remanent one of (111) HfO2 films with Ce, Y or Zr: 2.1 times as large on 5 values (mark 20%); the changes are 46% off; 2 of 2 go the right way. This missed our marks. A remanent value counts only the part of a film that is polar and switches.", "The steepest slope of a uniform reversal's energy against its polarisation, on the route where it's least, against the coercive fields along c of (111) HfO2 films with Ce, Y or Zr: 7.7 times as large on 5 values (mark 50%). This missed our marks. Films switch by nuclei and moving walls.", "Barriers have no measured values. Other dopants weren't checked, nor the effects of vacancies or strain.", "VASP's r²SCAN+rVV10 differs by 4% on 22 barriers (of 74 meV per formula unit on average).", "In undoped crystals, on 24 barriers (of 106 meV per formula unit on average), the differences from the RPA are 5% for r²SCAN+rVV10, 7% for r²SCAN, 5% for PBEsol, 9% for LDA and 12% for HSE06.", "The free path is searched twice, the second time harder, and the lower sound one is kept. ", "Our DFT code warns that the Berry phases' mesh is coarse, but 2×2×4 k-points changed 15 polarisations by 0.3% at most.", "Another quasi-random arrangement of the dopants changed 48 uniform barriers by 11% on average, and 37 meV per formula unit at most."], "doubts": ["Some of these results are doubtful; see the notes after them."], "starting_state": {"r²SCAN+rVV10": {"a_b_c_A": [5.258, 5.054, 5.043], "volume_per_cation_site_A3": 33.5, "by_element": {"Hf": {"coordination": 6.7, "bond_A": 2.129, "bader_charge_e": 2.71}, "Zr": {"coordination": 6.3, "bond_A": 2.141, "bader_charge_e": 2.54}, "O": {"coordination": 3.4, "bond_A": 2.137, "bader_charge_e": -1.35}}, "mean_anion_shifts_from_fluorite_A": {"tetragonal_along_a": 0.373, "polar_along_c": 0.315, "antipolar_along_c": 0.31}}, "gap_eV": {"r²SCAN+rVV10": 1.55, "HSE06": 2.16}}, "uniform_reversal": {"by the tetragonal structure": {"motion": "The threefold oxygens go back through their fluorite sites, and the same layers end polar.", "barrier_meV_per_formula_unit": {"r²SCAN+rVV10": 51.5, "r²SCAN": 49.7, "PBEsol": 52.0, "LDA": 49.7, "HSE06": 48.4}, "polarisation_uC_per_cm2": {"r²SCAN+rVV10": 56.7, "r²SCAN": 54.5, "PBEsol": 57.7, "LDA": 60.1}, "steepest_slope_as_a_field_there_and_back_MV_per_cm": {"r²SCAN+rVV10": [12.6, 12.8], "r²SCAN": [12.4, 12.4], "PBEsol": [12.9, 12.9], "LDA": [13.3, 13.2]}, "reversed_state's_energy_meV_per_formula_unit": {"r²SCAN+rVV10": 0.5, "r²SCAN": 0.6, "PBEsol": 0.3, "LDA": 0.3}, "r²SCAN+rVV10": {"tetragonal_minimum": "yes", "anions'_mean_travel_against_the_cations_A": 0.631, "effective_charge_of_an_anion_over_that_travel_e": -1.97, "images": {"charge_switched_uC_per_cm2": [0.0, 5.9, 12.0, 18.2, 24.4, 31.0, 56.6, 64.6, 72.8, 82.1, 90.9, 97.1, 101.7, 106.9, 113.3], "energy_meV_per_formula_unit": [0.0, 5.0, 18.6, 34.9, 46.9, 51.3, 32.8, 36.0, 44.9, 51.5, 44.6, 30.7, 18.3, 6.6, 0.5], "largest_force_left_eV_per_A": 0.08}}, "top": {"r²SCAN+rVV10": {"a_b_c_A": [5.217, 5.075, 5.079], "volume_per_cation_site_A3": 33.62, "by_element": {"Hf": {"coordination": 6.2, "bond_A": 2.119, "bader_charge_e": 2.72}, "Zr": {"coordination": 6.0, "bond_A": 2.138, "bader_charge_e": 2.55}, "O": {"coordination": 3.2, "bond_A": 2.132, "bader_charge_e": -1.36}}, "mean_anion_shifts_from_fluorite_A": {"tetragonal_along_a": 0.304, "polar_along_c": -0.133, "antipolar_along_c": -0.1}}, "gap_eV": {"r²SCAN+rVV10": 1.31, "HSE06": 1.94}}}, "with the layers changing roles": {"motion": "The spacer layers turn polar as the polar ones turn into spacers. Halfway is the Pbcn structure, or the tetragonal one where the antipolar shift vanishes.", "barrier_meV_per_formula_unit": null, "no_polarisation": {"r²SCAN+rVV10": "The gap falls under 0.15 eV on this route.", "r²SCAN": "The Berry phase's branch couldn't be followed from one image to the next.", "PBEsol": "The gap falls under 0.15 eV on this route.", "LDA": "The gap falls under 0.15 eV on this route."}, "reversed_state's_energy_meV_per_formula_unit": {"r²SCAN+rVV10": 22.7, "r²SCAN": 23.0, "PBEsol": 21.2, "LDA": 18.9}, "antipolar_shift_near_halfway_A": {"r²SCAN+rVV10": 0.0, "r²SCAN": 0.0, "PBEsol": 0.01, "LDA": 0.01}, "r²SCAN+rVV10": {"images": {"energy_meV_per_formula_unit": [0.0, 17.6, 60.2, 46.8, 5.8, 23.9, 73.8, 71.4, 89.8, 89.3, 70.1, 76.4, 73.8, 72.3, 70.6, 69.1, 72.8, 76.1, 72.5, 61.8, 28.2, 41.6, 23.0, 22.9, 22.8, 22.7], "largest_force_left_eV_per_A": 2.42}}, "top": {"r²SCAN+rVV10": {"a_b_c_A": [5.172, 5.084, 5.072], "volume_per_cation_site_A3": 33.34, "by_element": {"Hf": {"coordination": 6.4, "bond_A": 2.13, "bader_charge_e": 2.71}, "Zr": {"coordination": 6.3, "bond_A": 2.154, "bader_charge_e": 2.56}, "O": {"coordination": 3.3, "bond_A": 2.146, "bader_charge_e": -1.36}}, "mean_anion_shifts_from_fluorite_A": {"tetragonal_along_a": 0.256, "polar_along_c": 0.057, "antipolar_along_c": -0.023}, "moment_muB": 2.0}, "gap_eV": {"r²SCAN+rVV10": 0.46, "HSE06": 0.92}}}, "across the cation planes": {"motion": "The threefold oxygens go on through a plane of cations, by the Pbcm structure. That moves charge the opposite way to the other two routes.", "barrier_meV_per_formula_unit": {"r²SCAN+rVV10": 108.8, "r²SCAN": 126.6, "PBEsol": 110.4, "LDA": 96.9, "HSE06": 146.9}, "polarisation_uC_per_cm2": {"r²SCAN+rVV10": 63.9, "r²SCAN": 65.5, "PBEsol": 63.4, "LDA": 62.8}, "steepest_slope_as_a_field_there_and_back_MV_per_cm": {"r²SCAN+rVV10": [12.4, 12.1], "r²SCAN": [13.8, 13.5], "PBEsol": [12.9, 12.7], "LDA": [12.0, 11.7]}, "reversed_state's_energy_meV_per_formula_unit": {"r²SCAN+rVV10": 3.1, "r²SCAN": 3.3, "PBEsol": 3.1, "LDA": 3.1}, "r²SCAN+rVV10": {"anions'_mean_travel_against_the_cations_A": 0.692, "effective_charge_of_an_anion_over_that_travel_e": -2.03, "images": {"charge_switched_uC_per_cm2": [0.0, 7.8, 17.9, 31.0, 46.7, 64.2, 81.4, 97.0, 110.0, 120.0, 127.8], "energy_meV_per_formula_unit": [0.0, 7.2, 29.7, 63.2, 95.1, 108.6, 95.5, 64.7, 32.1, 10.2, 3.1], "largest_force_left_eV_per_A": 0.08}}, "top": {"r²SCAN+rVV10": {"a_b_c_A": [5.294, 5.042, 4.838], "volume_per_cation_site_A3": 32.29, "by_element": {"Hf": {"coordination": 6.2, "bond_A": 2.123, "bader_charge_e": 2.68}, "Zr": {"coordination": 5.9, "bond_A": 2.134, "bader_charge_e": 2.53}, "O": {"coordination": 3.1, "bond_A": 2.121, "bader_charge_e": -1.35}}, "mean_anion_shifts_from_fluorite_A": {"tetragonal_along_a": 0.403, "polar_along_c": 0.635, "antipolar_along_c": 0.635}}, "gap_eV": {"r²SCAN+rVV10": 1.89, "HSE06": 2.51}}}}, "easiest_uniform_route": {"r²SCAN+rVV10": "by the tetragonal structure", "r²SCAN": "by the tetragonal structure", "PBEsol": "by the tetragonal structure", "LDA": "by the tetragonal structure", "HSE06": "by the tetragonal structure"}, "lowest_free_path_found": {"search": "PET-MAD relaxed 14 paths, towards 3 reversed states. The one that was kept, by its r²SCAN+rVV10 top, began as the route with the layers changing roles, taken as a moving front. It has 2 high summits in PET-MAD, of which r²SCAN+rVV10 refined 2.", "barrier_meV_per_formula_unit": {"r²SCAN+rVV10": 47.2, "HSE06": 46.5}, "r²SCAN+rVV10": {"barrier_eV_per_cell": 1.51, "barrier_over_the_lowest_uniform_one": 0.92, "rows_of_oxygen_at_the_top": {"under a fifth of the way": 8, "on their way": 7, "over four fifths of the way": 1}}, "top": {"r²SCAN+rVV10": {"a_b_c_A": [5.207, 5.073, 5.076], "volume_per_cation_site_A3": 33.52, "by_element": {"Hf": {"coordination": 6.2, "bond_A": 2.115, "bader_charge_e": 2.72}, "Zr": {"coordination": 6.1, "bond_A": 2.145, "bader_charge_e": 2.55}, "O": {"coordination": 3.2, "bond_A": 2.136, "bader_charge_e": -1.36}}, "mean_anion_shifts_from_fluorite_A": {"tetragonal_along_a": 0.291, "polar_along_c": 0.102, "antipolar_along_c": 0.077}}, "gap_eV": {"r²SCAN+rVV10": 1.27, "HSE06": 1.9}}}, "changes": {"from": "Hf0.25Zr0.75O2, stress-free", "the barrier to uniform reversal by the tetragonal structure, in meV per formula unit": {"r²SCAN+rVV10": -0.1, "r²SCAN": -0.8, "PBEsol": 2.1, "LDA": 2.4, "HSE06": -1.4, "methods_agree_on_the_sign": "too close to tell"}, "the barrier to uniform reversal across the cation planes, in meV per formula unit": {"r²SCAN+rVV10": -29.8, "r²SCAN": -25.4, "PBEsol": -33.2, "LDA": -42.6, "HSE06": -25.7, "methods_agree_on_the_sign": "yes"}, "the barrier on the lowest free path found, in meV per formula unit": {"r²SCAN+rVV10": -3.9, "HSE06": -2.9, "methods_agree_on_the_sign": "yes among these, but there is no value in r²SCAN, PBEsol and LDA", "note": "The two paths lead to different reversed states, by different routes, which the methods can rank differently. The two paths differ in kind, as only one has its rows in step at its top."}, "the polarisation that reverses by the tetragonal structure, in μC/cm²": {"r²SCAN+rVV10": 3.0, "r²SCAN": 2.7, "PBEsol": 3.3, "LDA": 3.6, "methods_agree_on_the_sign": "yes"}, "the polarisation that reverses across the cation planes, in μC/cm²": {"r²SCAN+rVV10": -3.0, "r²SCAN": -2.7, "PBEsol": -3.2, "LDA": -3.6, "methods_agree_on_the_sign": "yes"}}, "r²SCAN+rVV10_structure_at_the_top_by_the_tetragonal_structure": {"cell_A": [[10.435, 0.0, 0.0], [0.0, 10.151, 0.0], [0.0, 0.0, 10.157]], "fractional_positions": {"Hf": "0.9931 0.0044 0.0310; 0.0068 0.2502 0.7807; 0.2468 0.7484 0.5274; 0.5096 0.2421 0.2787; 0.5097 0.2474 0.7814; 0.4940 0.5026 0.0269; 0.7603 0.0072 0.7802; 0.7451 0.2491 0.0295", "Zr": "0.9920 0.0039 0.5312; 0.0034 0.2490 0.2792; 0.9895 0.5091 0.0350; 0.9987 0.5049 0.5228; 0.0045 0.7442 0.2799; 0.0072 0.7473 0.7787; 0.2537 0.0004 0.2779; 0.2580 0.0055 0.7806; 0.2415 0.2462 0.0275; 0.2407 0.2469 0.5274; 0.2542 0.5004 0.2731; 0.2588 0.5033 0.7781; 0.2437 0.7494 0.0292; 0.4949 0.0055 0.0294; 0.4924 0.0032 0.5305; 0.4891 0.4945 0.5228; 0.5086 0.7485 0.2803; 0.5053 0.7486 0.7775; 0.7575 0.0002 0.2814; 0.7457 0.2502 0.5304; 0.7553 0.5033 0.2812; 0.7540 0.5050 0.7780; 0.7428 0.7514 0.0257; 0.7429 0.7423 0.5364", "O": "0.1445 0.1165 0.1503; 0.1033 0.1183 0.3995; 0.1468 0.1140 0.6495; 0.1038 0.1137 0.9009; 0.0896 0.3621 0.1319; 0.1522 0.3722 0.3868; 0.0839 0.3557 0.6276; 0.1675 0.3525 0.8710; 0.1398 0.6209 0.1536; 0.1494 0.6113 0.6389; 0.1048 0.6127 0.8970; 0.0910 0.8643 0.1298; 0.1641 0.8503 0.3775; 0.0888 0.8572 0.6292; 0.1636 0.8577 0.8785; 0.3948 0.1353 0.1510; 0.3531 0.1273 0.4013; 0.3975 0.1355 0.6515; 0.3577 0.1368 0.9001; 0.3367 0.3937 0.1217; 0.4040 0.3796 0.3774; 0.3362 0.3882 0.6289; 0.4156 0.3929 0.8776; 0.3991 0.6334 0.1492; 0.3456 0.6267 0.3996; 0.4044 0.6304 0.6479; 0.3542 0.6349 0.8998; 0.3413 0.8883 0.1346; 0.4097 0.8821 0.3879; 0.3397 0.8875 0.6364; 0.4117 0.8920 0.8852; 0.6474 0.1200 0.1518; 0.6033 0.1129 0.4000; 0.6459 0.1172 0.6520; 0.6072 0.1184 0.9017; 0.5877 0.3627 0.1341; 0.6530 0.3612 0.3872; 0.5907 0.3706 0.6409; 0.6624 0.3602 0.8857; 0.6527 0.6194 0.1514; 0.6033 0.6177 0.4089; 0.6038 0.6144 0.8951; 0.5897 0.8640 0.1336; 0.6646 0.8572 0.3799; 0.5873 0.8523 0.6248; 0.6607 0.8655 0.8796; 0.8957 0.1340 0.1503; 0.8526 0.1345 0.4022; 0.8959 0.1325 0.6545; 0.8550 0.1329 0.9034; 0.8390 0.3916 0.1359; 0.9031 0.3843 0.3890; 0.8381 0.3861 0.6387; 0.9132 0.3856 0.8883; 0.8586 0.6374 0.3943; 0.8931 0.6315 0.6516; 0.8549 0.6303 0.9094; 0.8422 0.8836 0.1343; 0.9168 0.8960 0.3792; 0.8377 0.8896 0.6341; 0.9121 0.8884 0.8833"}}, "notes_on_the_results": {"doubts": ["A force of 1.08 eV/Å is left in the top of the route with the layers changing roles, so its energy isn't given.", "In r²SCAN, PBEsol and LDA, the top of the route with the layers changing roles didn't settle, so it has no value there.", "In r²SCAN the band with the layers changing roles doubles back, so its top isn't counted as this route's barrier.", "In PBEsol the band with the layers changing roles doubles back, so its top isn't counted as this route's barrier.", "In images of the route with the layers changing roles, our DFT code warned of changed_order and no_initial_moments.", "The search for electronic states lowered the top of the route with the layers changing roles by 0.33 eV a cell in r²SCAN+rVV10 and 0.44 eV a cell in HSE06. The lower energy is used, but the atoms weren't relaxed again in that state.", "A force of 0.07 eV/Å is left in the free path's top.", "r²SCAN+rVV10 found no saddle near the free path's top, which was only relaxed across PET-MAD's path, and wasn't relaxed in other functionals."]}, "run_times": ["tighter r²SCAN+rVV10 relaxations of the phases in our DFT code, 4 runs (93 atoms): 126 to 223 s each on 8 vCPUs (Intel Xeon).", "one route's r²SCAN+rVV10 relaxations and elastic bands in our DFT code, with starts and steps from PET-MAD, 2 runs (93 atoms): 1,903 to 8,846 s each on 4 vCPUs (AMD EPYC).", "one route's r²SCAN+rVV10 relaxations and elastic bands in our DFT code, with starts and steps from PET-MAD (93 atoms): 25,297 s on 8 vCPUs (AMD EPYC).", "a search for paths with PET-MAD, and its r²SCAN+rVV10 saddles in our DFT code, 2 runs (93 atoms): 2,830 to 3,630 s each on 16 vCPUs (AMD EPYC).", "r²SCAN+rVV10 single points in our DFT code, with a search for lower electronic states and Bader charges (93 atoms): 1,921 s on 16 vCPUs (AMD EPYC).", "the phases, bands and saddle relaxed again in r²SCAN, in our DFT code, with steps from PET-MAD (93 atoms): 32,563 s on 8 vCPUs (AMD EPYC).", "tighter r²SCAN relaxations of the phases in our DFT code (93 atoms): 516 s on 8 vCPUs (Intel Xeon).", "r²SCAN single points in our DFT code, with a search for lower electronic states (93 atoms): 783 s on 16 vCPUs (AMD EPYC).", "the phases, bands and saddle relaxed again in PBEsol, in our DFT code, with steps from PET-MAD (93 atoms): 27,963 s on 8 vCPUs (AMD EPYC).", "tighter PBEsol relaxations of the phases in our DFT code (93 atoms): 490 s on 8 vCPUs (Intel Xeon).", "PBEsol single points in our DFT code, with a search for lower electronic states (93 atoms): 283 s on 16 vCPUs (AMD EPYC).", "the phases, bands and saddle relaxed again in LDA, in our DFT code, with steps from PET-MAD (93 atoms): 25,395 s on 8 vCPUs (AMD EPYC).", "tighter LDA relaxations of the phases in our DFT code (93 atoms): 164 s on 8 vCPUs (Intel Xeon).", "LDA single points in our DFT code, with a search for lower electronic states (93 atoms): 631 s on 16 vCPUs (AMD EPYC).", "HSE06 single points in our DFT code, with a search for lower electronic states (93 atoms): 280 s on one H200.", "r²SCAN+rVV10 single points in our DFT code, with a search for lower electronic states and Berry phases (93 atoms): 4,681 s on 16 vCPUs (AMD EPYC).", "r²SCAN single points in our DFT code, with a search for lower electronic states and Berry phases (93 atoms): 4,967 s on 16 vCPUs (AMD EPYC).", "PBEsol single points in our DFT code, with a search for lower electronic states and Berry phases (93 atoms): 2,843 s on 16 vCPUs (AMD EPYC).", "LDA single points in our DFT code, with a search for lower electronic states and Berry phases (93 atoms): 1,495 s on 16 vCPUs (Intel Xeon)."]}